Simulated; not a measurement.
{"material": "anatase TiO₂ with 2 Lu for Ti and 1 O vacancy in 16 formula units, in the lowest arrangement found, stress-free", "wanted": "its permittivity, soft modes and gap, as a capacitor's dielectric", "series": ["anatase TiO₂ with 2 M for Ti and 1 O vacancy in 16 formula units, in the lowest arrangement found, stress-free: M changes", "anatase TiO₂ with n times 2 Lu for Ti and 1 O vacancy, in the lowest arrangement found, stress-free: the share changes"], "method": "Plane-wave PAW DFT in VASP 6.6.1 (a patched build, r10 and r13), at 0 K and without spin, in a neutral periodic cell, Ti₁₄Lu₂O₃₁. It has a cutoff of 600 eV, mostly the GW potentials, a correction for Pulay stress, and 4 k-points, moved a quarter of a step off Γ. The 4f shell of Lu is held in the core. The learned potential PET-MAD relaxed all 49 distinct arrangements of the added and missing atoms. It then searched for distortions from 222 shaken starts, and PBEsol relaxed its lowest 4 minima and went on from the lowest. The arrangements had two searches, of which the second and longer favoured symmetric ones, and replaced the first only if PBEsol put it 3 meV per formula unit lower. Each functional relaxed the atoms and the lattice itself, and went on downhill wherever a vibration at Γ was unstable, alone or with a strain, whose stiffness was taken from the learned potential. So only distortions with this cell's period were tried. PBEsol had put another form of the anatase cell, with 7.7% less volume, within 36 meV per formula unit of its own, so r²SCAN+rVV10 and the LDA then relaxed it too. Since the functionals then had different forms of the anatase cell, r²SCAN+rVV10, PBEsol and the LDA each relaxed another functional's form too. That gave no minimum of this phase over 0.5 meV per formula unit below the one that each functional already had, which may be such a form itself. Each functional's values are for the lowest minimum of this phase that it reached, to within 0.5 meV per formula unit, and any force constants that it takes from PBEsol are for PBEsol's own relaxation of that form or of its start. Force constants are by central differences: along all 138 directions in PBEsol, and along the soft and polar ones (22 in r²SCAN+rVV10 and 65 in the LDA) in the others, with PBEsol's between the rest. Optical permittivities and Born charges are by perturbation theory, which VASP doesn't have for meta-GGAs. So each permittivity that is labelled r²SCAN+rVV10 has that functional's structure and forces, but PBEsol's optical part and Born charges on that structure. For fields of 1 MV/cm, the atoms are relaxed at fixed strain under the field's forces on their zero-field Born charges, with the symmetry that the field leaves. Gaps are on a finer mesh through Γ. A hybrid's is for the r²SCAN+rVV10 structure, as PBEsol's gap there plus the hybrid's change from it on a coarse mesh. The dielectric-dependent hybrid is PBE0 with its share of exact exchange set to 1 over PBEsol's mean optical permittivity there.", "definitions": "Permittivities are relative and at fixed strain, for one domain with classical ions at 0 K, and have no part from moving walls, hopping defects or carriers. a, b and c are the conventional axes of the ideal anatase structure, as this cell deforms them. Where it shears them, values along a, b and c are along the three perpendicular directions that lie nearest to them. A mean is a third of the trace. A numerical range is for every force constant being 0.1 eV/Å² stiffer or softer, and a permittivity is given as over a value where a direction that carries a dipole is too flat to resolve. The permittivity between two fields is the change in electric displacement over the change in field, each applied to the relaxed cell. An axis's soft mode is the lowest transverse vibration that gives at least a tenth of the ions' permittivity along it, or else the one that gives most. Where several give about a tenth, a slight change in the forces can change which that is. A negative frequency is an imaginary one. A polar distortion is one that allows a polarisation which the ions on their ideal sites wouldn't, and may be only a dopant's off-centring. Shifts are from the nearest ideal sites, less the anions' mean shift. Their polarisation has no part from the electrons, and includes that of the atoms that move around a dopant or vacancy, which isn't ferroelectricity. Space groups hold within 0.012 Å, and coordinations are Hoppe's effective ones. A cell's framework is the bonds of the cations on Ti's sites, up to 1.3 times each one's mean length. The cell counts as its phase while it keeps most of the ideal framework's bonds, gains few others, and keeps roughly its shape, so it may be tilted, distorted, or rebuilt around a dopant.", "known_errors": ["Against measurements, where the first method is judged by marks that were set beforehand. In these checks alone, a cell with any polar distortion counts as having a 1/ε of 0, since none of the measured crystals is ferroelectric.", "1/ε of rutile, anatase, SnO₂ and GeO₂ at room temperature, in r²SCAN+rVV10, PBEsol and the LDA: 7 values are off by a mean 27%, 31% and 21%, or with signs −23%, −31% and −19% (mark 20%). That misses.", "1/ε of rutile, titanates and BaZrO₃ under 50 K, in r²SCAN+rVV10, PBEsol and the LDA: 6 values are off by a mean 32%, 49% and 31%, or with signs −27%, −49% and −2.7% (mark 20%). That misses.", "1/ε between undoped oxides or their axes, in r²SCAN+rVV10, PBEsol and the LDA: 20 changes are off by 23%, 24% and 26% of their mean size (mark 50%); the sign is right in 20, 20 and 20 of 20 (mark 80%). That passes. Scored again afterwards, with each polar cell's own permittivity: 20 changes are off by 24%, 26% and 26% of their mean size; the sign is right in 20, 19 and 20 of 20.", "1/ε with doping or alloying, in rutile, perovskites and MgO, where Al in rutile has only a sign, in r²SCAN+rVV10, PBEsol and the LDA: 7 changes are off by 132%, 122% and 136% of their mean size (mark 50%); the sign is right in 8, 5 and 7 of 10 (mark 80%). That misses. Scored again afterwards, with each polar cell's own permittivity: 7 changes are off by 62%, 72% and 63% of their mean size; the sign is right in 8, 6 and 7 of 10.", "SrTiO₃'s permittivity between ±1 MV/cm at room temperature, from a fit that is probably extrapolated, and which of two directions in rutile a field lowers more, in r²SCAN+rVV10, PBEsol and the LDA: 1 value is off by 39%, 54% and 17%, or with signs 39%, 54% and 17% (mark 30%); the sign is right in 1, 1 and 1 of 1 (mark 100%). That misses.", "Undoped oxides' soft modes at room temperature, in r²SCAN+rVV10, PBEsol and the LDA: 11 values are off by a mean 17%, 27% and 15%, or with signs −14%, −27% and −9% (mark 15%). That misses.", "Undoped oxides' lattice constants at room temperature, in r²SCAN+rVV10, PBEsol and the LDA: 12 values are off by a mean 0.2%, 0.3% and 1.2%, or with signs −0.2%, −0.3% and −1.2% (mark 0.5%). That passes.", "Undoped oxides' optical permittivity, which for the first method is PBEsol's on its structure, in r²SCAN+rVV10, PBEsol and the LDA: 7 values are off by a mean 15%, 16% and 15%, or with signs 15%, 16% and 15% (mark 10%). That misses.", "Undoped oxides' gaps, mostly optical ones, in HSE06, the dielectric-dependent hybrid, r²SCAN+rVV10, PBEsol and the LDA: 18 values are off by a mean 8%, 6%, 29%, 42% and 40%, or with signs −2.6%, 3.0%, −29%, −42% and −40% (mark 10%); 11 changes are off by 38%, 20%, 38%, 48% and 43% of their mean size (mark 50%); the sign is right in 10, 11, 10, 9 and 10 of 11 (mark 80%). That passes.", "A ferroelectric cell's permittivity is that of one frozen domain. So a dopant or strain that makes it more polar can lower it here, and yet raise it at room temperature, by bringing the Curie point nearer. No such permittivity has a check against measurements.", "A finer k-mesh moved a soft mode's force constant by up to 0.1 eV/Å² in rutile, anatase and SrTiO₃, which is about 3% of a permittivity of 100, and 30% of one of 1,000. Equivalent axes can differ by as much. Four cases were repeated whole on finer meshes, which moved their gaps by under 1%.", "In the first 63 repeats in Quantum ESPRESSO, with other potentials, PBEsol's 1/ε differed by a median 3%. Soft crystals differed more: KTaO₃'s permittivity was about 330 here and 2,500 there, and BaO's 109 and 75.", "A doped cell is one arrangement, and not an average over them. So the arrangement, and the cell's shape, can decide the sign of a change, and of a trend with the share.", "The learned potential slightly favours polar forms. Of the first 135 cells that were searched again from another seed, two ended lower, by 1 and 4 meV per formula unit. "], "doubts": ["Some of these results are doubtful; see the notes after them."], "principal_static_permittivities": {"PBEsol": [24.1, 53.1, 69.5]}, "optical_permittivity_along_a_b_c": {"PBEsol": [6.17, 5.9, 5.62]}, "along each form's most polarisable axis (a in r²SCAN+rVV10 and PBEsol, by PBEsol's values; a in the LDA)": {"static_permittivity's_numerical_range": {"PBEsol": [65.8, 73.4]}, "permittivity_between_fields_of_±1_MV_per_cm": {"PBEsol": 72.7}, "energy_stored_in_each_field_J_per_cm3": {"PBEsol": [2.3, 2.19]}}, "its_share_of_the_ions'_permittivity": {"PBEsol": [0.11, 0.14, 0.12]}, "the_cell's_lowest_and_highest_optical_vibration_per_cm": {"PBEsol": [53, 871]}, "gap_eV": {"PBEsol": 2.28, "HSE06": 3.81, "dielectric-dependent hybrid": 3.8}, "dielectric-dependent_hybrid's_share_of_exact_exchange": 0.169, "space_group": {"r²SCAN+rVV10": "P1, with a polar distortion", "PBEsol": "P1, with a polar distortion", "LDA": "P1, with a polar distortion"}, "a_b_c_A": {"PBEsol": [3.794, 3.798, 9.839]}, "angles_deg": {"PBEsol": [90.1, 90.0, 90.0]}, "volume_per_formula_unit_A3": {"PBEsol": 35.45}, "changes": {"from": "anatase TiO₂, stress-free", "the permittivity between fields of ±1 MV/cm along the most polarisable axis": {"PBEsol": 10.1, "methods_agree_on_the_sign": "no"}, "the gap, in eV": {"PBEsol": 0.14, "HSE06": 0.12, "dielectric-dependent hybrid": 0.3, "methods_agree_on_the_sign": "yes"}}, "notes_on_the_results": {"doubts": ["The anatase cell ends in another form in the LDA than in r²SCAN+rVV10 and PBEsol, so their values are for different structures, in which some distances differ by about 2.0 Å or more, even at one volume.", "The anatase cell may be better seen as another phase, since in the LDA 5 of its Ti's octahedra have twisted into trigonal prisms.", "The anatase cell is partly rebuilt, since in the LDA its framework has 10 bonds that the ideal phase lacks.", "The anatase cell is at the edge of what counts as that phase, since in the LDA its bonds or its shape have changed by more than the search itself allowed.", "The functionals end in different forms of the anatase cell, whose framework's bonds number 93 in r²SCAN+rVV10, 93 in PBEsol and 100 in the LDA.", "In r²SCAN+rVV10 a vibration that carries a dipole is so soft that the static permittivity along each form's most polarisable axis (a in r²SCAN+rVV10 and PBEsol, by PBEsol's values; a in the LDA) is uncertain by more than 20%.", "The functionals differ more than twofold on the static permittivity along each form's most polarisable axis (a in r²SCAN+rVV10 and PBEsol, by PBEsol's values; a in the LDA).", "In PBEsol a field of 1 MV/cm seems to switch the cell to another polarisation or form, which may even lie slightly lower, so the permittivity between the fields includes that jump, and may not be reversible.", "In r²SCAN+rVV10 and PBEsol the cell is polar, so its permittivity may be a frozen ferroelectric's, and far from that at room temperature."]}, "run_times": ["a search with the learned potential PET-MAD (47 atoms): 486 s on 16 vCPUs (AMD EPYC).", "a search with the learned potential PET-MAD (47 atoms): 593 s on 32 vCPUs (AMD EPYC).", "PBEsol relaxation in VASP, 7 runs (47 atoms): 221 to 593 s each on 32 vCPUs (AMD EPYC, Intel Xeon).", "PBEsol forces on displaced atoms in VASP, 22 runs (47 atoms): 1,342 to 2,954 s each on 32 vCPUs (AMD EPYC, Intel Xeon).", "r²SCAN+rVV10 relaxation in VASP, 8 runs (47 atoms): 865 to 1,883 s each on 32 vCPUs (AMD EPYC, Intel Xeon).", "PBEsol permittivity and Born charges by perturbation theory in VASP, 3 runs (47 atoms): 1,902 to 3,804 s each on 32 vCPUs (AMD EPYC).", "r²SCAN+rVV10 forces on displaced atoms in VASP, 6 runs (47 atoms): 980 to 2,624 s each on 32 vCPUs (AMD EPYC, Intel Xeon).", "LDA relaxation in VASP, 4 runs (47 atoms): 281 to 807 s each on 32 vCPUs (AMD EPYC, Intel Xeon).", "LDA forces on displaced atoms in VASP, 14 runs (47 atoms): 217 to 2,005 s each on 32 vCPUs (AMD EPYC, Intel Xeon).", "r²SCAN+rVV10 relaxation under constant forces in VASP, 5 runs (47 atoms): 1,204 to 1,713 s each on 32 vCPUs (AMD EPYC).", "r²SCAN+rVV10 levels on a fine mesh in VASP (47 atoms): 2,267 s on 32 vCPUs (Intel Xeon).", "PBEsol relaxation under constant forces in VASP, 2 runs (47 atoms): 361 to 879 s each on 32 vCPUs (AMD EPYC, Intel Xeon).", "PBEsol levels on a fine mesh in VASP, 2 runs (47 atoms): 954 to 987 s each on 32 vCPUs (AMD EPYC).", "LDA permittivity and Born charges by perturbation theory in VASP (47 atoms): 1,380 s on 32 vCPUs (AMD EPYC).", "LDA relaxation under constant forces in VASP, 2 runs (47 atoms): 278 to 292 s each on 32 vCPUs (AMD EPYC).", "LDA levels on a fine mesh in VASP (47 atoms): 521 s on 32 vCPUs (Intel Xeon).", "HSE06 single point in VASP (47 atoms): 2,108 s on 32 vCPUs (AMD EPYC).", "dielectric-dependent hybrid single point in VASP (47 atoms): 1,633 s on 32 vCPUs (AMD EPYC)."]}